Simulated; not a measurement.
{"subject": "Diffusion of one W adatom on two layers of pseudomorphic Nb on Mo(110)", "series": ["Adatoms on two layers of pseudomorphic Nb on Mo(110), in which the adatom changes", "W adatoms on Mo(110), with a pseudomorphic cap beneath them, in which the cap changes"], "substrate": "The cell has Mo₄₈Nb₃₂ and one adatom, in 10.89 × 10.89 Å at 109°, and is 24.4 Å high. It was cut from the bcc crystal (a = 3.143 Å in r²SCAN+rVV10), with close-packed rows along x, and its lowest 32 atoms are held. The added element's arrangement is a chosen model, begun on the sites that continue the metal's own stacking, and wasn't compared with others, such as mixed, clustered or misfitted ones. The clean slab was relaxed in each semilocal method, also from one random shake, which found nothing lower by over 0.02 eV. No other reconstruction was tried, whatever the real face does.", "method": {"r²SCAN+rVV10": "Plane-wave PAW in the DFT code, with a cutoff of 450 eV (the middle of a smooth one), 3 × 3 k-points centred on Γ, Gaussian smearing of 0.15 eV extrapolated to zero, and a dipole correction. Sites and saddles were run without spin, unless a test of each found a lower magnetic state. Each site and saddle is converged to 0.03 eV/Å on DFT's own forces, and each saddle's DFT curvature along its path is negative or nearly zero, unless a doubt says otherwise. Forces had an SCF tolerance of 1e-6 eV an atom, which is looser than the default. Each energy had the default, and the program's search for lower electronic states.", "PBEsol": "Converged in the same way at its own lattice constant (-0.4%), with a cutoff of 420 eV. Its points began at r²SCAN+rVV10's, and it had no search of its own for other sites or paths.", "RPBE": "Converged in the same way at its own lattice constant (+1.0%), with a cutoff of 420 eV. Its points began at r²SCAN+rVV10's, and it had no search of its own for other sites or paths.", "search": "The learned potential PET-MAD-S v1.6.0 and then PET-OMat-S v1.0.0, corrected to this case's 12 r²SCAN+rVV10 points, proposed the structures. From 6 unlike places it found 1 site and traced 2 paths between sites, and 1 exchange with one surface atom, of which DFT followed the lowest if it came within about 0.6 eV of the hops. Every energy here is DFT's, but which sites a saddle joins, and the stability of each point in other directions, rest on that corrected potential. An exchange that DFT didn't follow can still end far below the adatom's lowest site.", "left_out": "The energies have no zero-point or thermal part, and no spin–orbit coupling. The cell is neutral, and the surface has no defects but those named."}, "known_errors": ["No measurement on a strained, capped, alloyed or partly covered metal was compared. Against 87 measured barriers on flat faces, mostly of metals, r²SCAN+rVV10's median error is 26% (0.08 eV), more often too high than too low, which misses our mark of 20%. Between cases that share an adatom or a substrate and differ by over 0.1 eV, it has the right order in 169 of 186 pairs, with a mean error of 47% of the mean difference. The measurements have errors too, and those of different laboratories sometimes differ severalfold. On the 67 that all three have, the median errors are 25% in r²SCAN+rVV10, 26% in PBEsol and 19% in RPBE.", "Against 26 measured adsorption energies of metal atoms, nearly all on metals, r²SCAN+rVV10's median error is 26% (0.53 eV; always guessing the measured median gives 15%), and it binds too strongly in 21. That misses our mark of 10%.", "A harder search from other starts, begun on another potential, was made for 24 random cases of this sort. It changed none of 31 barriers by over 0.03 eV, and 2 more had a value in only one of the searches. Rearranged structures are only met by chance, and it met one over 0.1 eV below the usual search's lowest in 1 of those cases. In one its lowest site was 1.6 eV (20%) higher.", "In 15 random cases on flat metals, two more layers with a finer k-mesh and more vacuum changed barriers by a mean of 0.01 eV (2% of their mean size) and at most 0.03 eV, and adsorption energies by a mean of 0.04 eV (1% or less of their mean size) and at most 0.14 eV. In 1 case the larger cell gave no barrier. In one more the two cells' lowest sites were unlike structures, 2.8 eV apart.", "In 11 random cases on flat metals, a wider cell changed barriers by a mean of 0.01 eV (3% of their mean size) and at most 0.07 eV, and adsorption energies by a mean of 0.04 eV (1% of their mean size) and at most 0.11 eV. In one more the two cells' lowest sites were unlike structures, 1.1 eV apart."], "meanings": "An adsorption energy is from the clean slab and the free atom, and is negative where the atom binds. A barrier for hopping is the highest saddle on the lowest route that was found from the adatom's lowest site to a copy of it, less that site's energy. A structure counts as rearranged, and not as a site, if an atom of the slab has left its place, or if the adatom lies over 2 Å below where it would touch the slab from above (by covalent radii).", "energies_eV": {"barrier for hopping, in the easiest direction": {"r²SCAN+rVV10": 0.393, "PBEsol": 0.409, "RPBE": 0.379}, "adsorption energy": {"r²SCAN+rVV10": -5.381, "PBEsol": -6.248, "RPBE": -5.085}}, "agreement_between_methods": ["The barrier for hopping spans 0.030 eV among these 3 methods, or 8% of their mean size.", "The adsorption energy spans 1.163 eV among these 3 methods, or 21% of their mean size.", "They agree on the sign of each energy that more than one of them gives."], "rates_per_second": {"about": "At 25, 100, 250 and 400 °C, for crossing one copy of that saddle from the site that its barrier counts from, by transition-state theory with no tunnelling or recrossing. Every method takes r²SCAN+rVV10's prefactors, which treat the adatom alone, on a held slab, as a quantum harmonic oscillator. The prefactors haven't been checked against measurements, and an error of 0.1 eV in a barrier changes a rate 49-fold at 25 °C and 5.6-fold at 400 °C.", "hopping, in the easiest direction": {"prefactor": "1.5e12, 1.5e12, 1.5e12, 1.5e12 (from vibrations of 1.4, 2.9 and 5.0 THz at the site, and 2.8 and 5.0 THz across the saddle)", "r²SCAN+rVV10": "3.4e5, 7.3e6, 2.4e8, 1.7e9", "PBEsol": "1.8e5, 4.4e6, 1.7e8, 1.3e9", "RPBE": "5.8e5, 1.1e7, 3.3e8, 2.2e9", "fastest_over_slowest": "3.2, 2.5, 1.9, 1.7"}}, "routes_in_r²SCAN+rVV10": {"barrier for hopping, in the easiest direction": "Routes of this height span the whole plane. On the corrected potential one of them has 1 move, of 2.7 Å, and advances by (0.9, -2.6) Å."}, "sites_and_saddles_in_r²SCAN+rVV10": {"lowest site": {"place": "a long bridge (the lattice's own site)", "nearest_neighbours_A": "2 Nb at 2.45, 1 Nb at 2.79, 1 Nb at 2.80", "height_over_the_clean_slab's_outermost_atom_A": 1.73, "most_displaced_atom_of_the_slab": "Nb, by 0.12 Å", "adatom's_Bader_charge_e": -0.56, "adatom's_Hirshfeld_moment_muB": 0.0, "change_in_the_work_function_eV": -0.31, "atoms_around_the_adatom_A": "W 0.00 0.00 0.00; Nb -0.94 -1.33 -1.83; Nb 0.94 1.33 -1.83; Nb 1.85 -1.31 -1.63; Nb -1.85 1.31 -1.63; Nb 0.00 0.00 -4.18"}, "saddle of the hop": {"energy_over_the_lowest_site_eV": 0.393, "place": "a short bridge", "nearest_neighbours_A": "2 Nb at 2.41", "height_over_the_clean_slab's_outermost_atom_A": 1.8, "most_displaced_atom_of_the_slab": "Nb, by 0.16 Å", "adatom's_Bader_charge_e": -0.53, "adatom's_Hirshfeld_moment_muB": 0.0, "change_in_the_work_function_eV": -0.3, "adatom's_rough_share_of_the_motion_along_the_path": 0.93, "atoms_around_the_adatom_A": "W 0.00 0.00 0.00; Nb -1.47 0.00 -1.91; Nb 1.47 0.00 -1.91; Nb -0.40 -2.51 -1.71; Nb 0.40 2.51 -1.71; Nb 2.34 -2.62 -1.76; Nb -2.34 2.63 -1.76"}}, "clean_surface": {"work_function_eV": {"r²SCAN+rVV10": 4.85, "PBEsol": 4.76, "RPBE": 4.51}, "top_layer's_d_band_centre_from_the_Fermi_level_eV": {"r²SCAN+rVV10": {"Nb": 0.97}}}, "free_atom": {"moment_muB": {"r²SCAN+rVV10": 6.0, "PBEsol": 6.0, "RPBE": 6.0}, "note": "Each is that method's lowest state, while the real atom has 4 unpaired electrons (by ASE's table)."}, "run_times": ["r²SCAN+rVV10 relaxation of a bulk metal in the DFT code (1 atoms): 9 s on 8 vCPUs (AMD EPYC).", "r²SCAN+rVV10 relaxation of a clean slab (80 atoms): 696 s on 16 vCPUs (AMD EPYC).", "search for sites and paths on the learned potential PET-MAD-S v1.6.0 (81 atoms): 192 s on 8 vCPUs (AMD EPYC).", "r²SCAN+rVV10 single points that steer the search in the DFT code, 3 runs (81 atoms): 390 to 745 s each on 16 vCPUs (AMD EPYC 9755, Intel Xeon Platinum 8488C).", "search for sites and paths on the learned potential PET-OMat-S v1.0.0, corrected to the DFT points so far, 2 runs (81 atoms): 139 to 230 s each on 8 vCPUs (AMD EPYC, Intel Xeon).", "r²SCAN+rVV10 points that settle a minimum, and its search for lower states, in the DFT code (81 atoms): 1,475 s on 16 vCPUs (Intel Xeon).", "r²SCAN+rVV10 points that settle a saddle, and its search for lower states, in the DFT code (81 atoms): 1,373 s on 16 vCPUs (Intel Xeon).", "r²SCAN+rVV10 single point of a clean slab, with the search for lower states, in the DFT code (80 atoms): 471 s on 16 vCPUs (AMD EPYC).", "r²SCAN+rVV10 states of a free atom in the DFT code (1 atoms): 31 s on 8 vCPUs (AMD EPYC).", "r²SCAN+rVV10 single points for the adatom's vibrations in the DFT code, 2 runs (81 atoms): 421 to 451 s each on 16 vCPUs (AMD EPYC 9755).", "PBEsol relaxation of a bulk metal in the DFT code (1 atoms): 7 s on 8 vCPUs (AMD EPYC).", "PBEsol relaxation of a clean slab, 2 runs (80 atoms): 24 to 257 s each on 16 vCPUs (AMD EPYC).", "PBEsol single point of a clean slab, with the search for lower states, in the DFT code (80 atoms): 230 s on 16 vCPUs (AMD EPYC).", "PBEsol states of a free atom in the DFT code (1 atoms): 13 s on 8 vCPUs (AMD EPYC).", "PBEsol points that settle a minimum, and its search for lower states, in the DFT code (81 atoms): 285 s on 16 vCPUs (AMD EPYC).", "PBEsol points that settle a saddle, and its search for lower states, in the DFT code (81 atoms): 505 s on 16 vCPUs (Intel Xeon).", "RPBE relaxation of a bulk metal in the DFT code (1 atoms): 7 s on 8 vCPUs (AMD EPYC).", "RPBE relaxation of a clean slab, 2 runs (80 atoms): 29 to 283 s each on 16 vCPUs (AMD EPYC).", "RPBE single point of a clean slab, with the search for lower states, in the DFT code (80 atoms): 244 s on 16 vCPUs (AMD EPYC).", "RPBE states of a free atom in the DFT code (1 atoms): 13 s on 8 vCPUs (AMD EPYC).", "RPBE points that settle a minimum, and its search for lower states, in the DFT code (81 atoms): 691 s on 16 vCPUs (Intel Xeon).", "RPBE points that settle a saddle, and its search for lower states, in the DFT code (81 atoms): 468 s on 16 vCPUs (AMD EPYC)."]}